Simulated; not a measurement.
{"property": "capture of carriers at a defect's level", "host": "4H-SiC", "formula": "SiC", "space_group": "P6_3mc", "defect": "F on a site of C next to an interstitial O", "symbol": "F_C–O_i", "level": "(+1/0)", "lies_on": "the quasi-cubic site of C", "series": ["Capture at the levels of F_C–O_i in 4H-SiC", "Capture at the (+1/0) level of F_C in 4H-SiC, alone and with a neighbouring defect", "Capture at the (+1/0) level of O_i in 4H-SiC, alone and with a neighbouring defect"], "method": "Every value is calculated by DFT, and not measured, in our plane-wave PAW DFT code. Each is under its method's name: the screened hybrid HSE06; DD-r²SCAN, which is r²SCAN with a share of 1/ε∞ = 0.151 of unscreened exact exchange; the middle-range hybrid HISS; or plain r²SCAN, whose gap is too narrow. The cell has 160 sites, on r²SCAN's lattice, with a shifted 2×2×2 k-mesh and smooth cutoffs centred on 510 eV (HSE06 and HISS) and 570 eV (DD-r²SCAN and r²SCAN). Each charge's start came from a search of many sites, shapes and spins in r²SCAN and HSE06, on an earlier build. HSE06 relaxed those starts. To find two states that a downhill path joins, one charge's structure is then given the other charge and relaxed. Each method relaxed both states at those spins, and followed each along the line through the minima, with closed shells kept unpolarised. Lower electronic states were searched for at both minima's structures, and not at the other points. The points take a looser SCF tolerance than the default, which moved a test's energy by under 0.2 meV. Where the carrier leaves its orbital on the defect, the difference of the two curves is extended as a straight line. Levels have Kumagai and Oba's correction (Phys. Rev. B 89, 195205), and count from that method's own band edges. The ions beyond the cell are added, as a second vibration that a point charge displaces, to the relaxation energies, Huang–Rhys factors, light, barriers and cross-sections. Cross-sections follow Alkauskas, Yan and Van de Walle (Phys. Rev. B 90, 075202), on each method's anharmonic curves. All take HSE06's electron–phonon coupling with the bands within 26 meV of the edge, uncorrected for the cell's charge, and a point charge's Sommerfeld factor at HSE06's harmonic mean mass. That analysis is by our own code. There is no spin–orbit coupling, dispersion term, vibrational entropy or narrowing of the gap by vibrations.", "lab_check": {"result": "This kind missed most of the marks that were set before it was compared with measurements. Only its levels passed. The figures are HSE06's, mostly for Si, Ge and GaN, and no gate oxide or silicon nitride was checked.", "levels": "Passed in HSE06 and DD-r²SCAN, and missed in the other two. 55 of 57 were found, and missed by 0.13 eV on average (10% of the gap), and by up to 0.67. DD-r²SCAN's missed by 0.13, HISS's by 0.18 and r²SCAN's by 0.28. Differences within a host missed by 0.14 eV, which is 90% of their mean size, though those over 0.2 eV had the right sign in 93% of pairs. The only three in oxides (Ga₂O₃ and ZnO) were all about 0.4 eV too shallow (34 to 71% of their depth). HSE06's gaps of GaN and AlN are 8% too narrow, and the other hybrids' 5 to 16% too wide. Oxides' gaps may be further off.", "relaxation_energies": "Missed. 20 were too large by 0.17 eV on average (53% of the measured mean), as an offset and not a factor, and the other hybrids' were larger still. In GaN about 0.07 eV of that comes from how the measured ones are defined. Changes within a host were good to 28%, and those over 0.1 eV had the right sign in 96% of pairs. Ten phonon energies were 37% too low, largely as they leave out the ions beyond the cell.", "light": "Missed. All 16 energies were too low, by 0.45 eV on average (17%; DD-r²SCAN's missed by 12% and HISS's by 11%) and by up to 1.3 in ZnO, though changes over 0.2 eV within a host all had the right sign. Ten widths in GaN were within 11% on average, but their order was unreliable.", "cross_sections": "Missed badly. 30 of 44 got a value. The 16 that release under three times their relaxation energy were off by a median factor of 10, and by up to 10⁵. The other 14 were off by a median factor of about 6,000, and by up to 10¹⁰ or more, nearly all too low, as were all 7 at attractive centres.", "barriers": "Missed. The cross-sections' own had a value for only 11, which missed by 0.02 eV on average, or as much as their size. Of the 16 classical barriers on the curves, 8 were under 0.1 eV, and the rest were 0.12 to 2.3 eV. So a high barrier or a small cross-section here doesn't show that the real capture is slow."}, "known_error": "A random sample, of 69 levels of 25 defects, was repeated in HSE06 in a cell about twice as large, at one k-point. In gaps over 2 eV the levels moved by 0.3% of the gap on average, the relaxation energies by 1.5% of their mean and the barriers by 5% of theirs. In narrower gaps those were 1.3%, 7% and 27%, the last mostly in a few cases. Cross-sections typically moved under twofold, but at worst by over 10⁵ (in Ge). By the later, fuller set of those repeats, about one in nine distances between the minima, and one in seven Huang–Rhys factors, moved by 10% or more. Searching 26 crossings in all coordinates changed their barriers by about 20% of their mean, and lowered 5 by over 0.1 eV. In a small cell, VASP's HSE06 repeated 172 sums of the two relaxation energies to 0.3% of their mean in the wider gaps, and to 0.5% in the narrower. In one more it ended in another electronic state, and was 55% higher. A barrier that rests on an extended curve is rough. Searching 61 defects again, with three times the random moves, found a lower state at 7 of their 183 stable charges (4%).", "definitions": "Q is the mass-weighted distance along the straight line from the higher charge's minimum (x = 0) to the lower's (x = 1). A charge's relaxation energy is its energy at the other's structure above its own minimum. Its phonon energy is from the cell's curvature along Q about that minimum, and its Huang–Rhys factor counts the phonons in its relaxation. A barrier on the curves is the least classical energy at which the two states meet, with the carrier at its band's edge. Tunnelling or a crossing off the line can make a real activation energy far lower, and a repulsive centre's field adds to it. Marcus's is (released − λ)²/4λ, for the mean relaxation energy λ, where the two are within twofold. A capture is inverted if it releases more than the final charge's relaxation energy. Light's energies are vertical ones, between the level and that band's edge. They're given where they lie in the gap and both charges keep the carrier on the defect, and don't show that it glows. A width is at half height, for a Gaussian. It takes one vibration along the line for all those in the cell, and so is narrower than they would give wherever soft and stiff ones both take part. A cross-section is for direct capture by many phonons alone, into one final structure, and is the coefficient over √(3kT/m), with the density-of-states mass. It leaves out capture through excited or hydrogen-like states, other vibrations, Auger capture and light, so a real one can be far larger. The carrier is taken to be in its band, though many oxides trap holes by themselves. A host's atom between the sites, with an empty site beside it, has sometimes just swung aside by about 1 Å, with its bonds whole. A small v is a vacancy.", "notes_with_values_in_HSE06_unless_they_name_another_method": ["Some of these results are doubtful; see the notes after them."], "band_gap_eV": {"HSE06": 3.14, "DD-r²SCAN": 3.5, "HISS": 3.68, "r²SCAN": 2.61}, "level_above_valence_band_eV": {"HSE06": 2.88, "DD-r²SCAN": 3.02, "HISS": 3.32, "r²SCAN": 2.4}, "distance_between_the_minima_u½Å": {"HSE06": 1.12, "DD-r²SCAN": 1.46, "HISS": 1.52, "r²SCAN": 1.12}, "longest_move_of_an_atom_Å": {"HSE06": 0.17, "DD-r²SCAN": 0.24, "HISS": 0.25, "r²SCAN": 0.18}, "part_of_each_relaxation_energy_from_ions_beyond_the_cell_eV": 0.09, "states": [{"charge": 1, "net_spin_μB": 0, "structure_in_HSE06": "One O lies 0.87 Å from a 4-fold site of C, with 2 Si at 1.64 Å and 1 F at 2.07 Å. One F lies between the sites, with 2 Si at 1.74 to 1.76 Å and 1 O at 2.07 Å. Those two atoms are 2.07 Å apart.", "relaxation_energy_eV": {"HSE06": 0.47, "DD-r²SCAN": 0.73, "HISS": 0.78, "r²SCAN": 0.49}, "phonon_energy_meV": {"HSE06": 57, "DD-r²SCAN": 58, "HISS": 59, "r²SCAN": 57}, "Huang_Rhys_factor": {"HSE06": 7.5, "DD-r²SCAN": 12.0, "HISS": 12.0, "r²SCAN": 7.7}}, {"charge": 0, "net_spin_μB": 1, "structure_in_HSE06": "One O lies 0.88 Å from a 4-fold site of C, with 2 Si at 1.63 Å and 1 F at 2.08 Å. One F lies between the sites, with 2 Si at 1.67 to 1.97 Å and 1 O at 2.08 Å. Those two atoms are 2.08 Å apart.", "relaxation_is_a_rough_one_from_an_extended_curve_in": "r²SCAN", "relaxation_energy_eV": {"HSE06": 0.2, "DD-r²SCAN": 0.29, "HISS": 0.29, "r²SCAN": 0.21}, "phonon_energy_meV": {"HSE06": 30, "DD-r²SCAN": 35, "HISS": 37, "r²SCAN": 30}, "Huang_Rhys_factor": {"HSE06": 4.5, "DD-r²SCAN": 6.4, "HISS": 6.3, "r²SCAN": 4.8}}], "electron_capture": {"reaction": "F_C–O_i(+1) + e⁻ → F_C–O_i(0)", "centre": "attractive", "energy_released_eV": {"HSE06": 0.26, "DD-r²SCAN": 0.49, "HISS": 0.36, "r²SCAN": 0.2}, "barrier_rests_on_an_extended_curve_in": "HSE06, DD-r²SCAN, HISS and r²SCAN", "barrier_on_the_curves_eV": {"HSE06": 0.01, "DD-r²SCAN": 0.08, "HISS": 0.01, "r²SCAN": 0.0}, "emitted_light_eV": {"HSE06": 0.06, "DD-r²SCAN": 0.2, "HISS": 0.07}, "absorbed_light_that_frees_the_carrier_eV": {"HSE06": 0.73, "DD-r²SCAN": 1.21, "HISS": 1.14, "r²SCAN": 0.69}, "doubts_on_the_cross_section": "A value over 1.2e-13 cm² passes what s-wave scattering allows at 300 K, so it only shows that the capture is very fast.", "direct_multiphonon_cross_section_at_300_K_cm²": {"HSE06": 8.9e-13, "DD-r²SCAN": 5.4e-13, "HISS": 1.5e-12, "r²SCAN": 1e-12}, "its_range_among_the_hybrids_in_decades": 0.4, "in_HSE06": {"coupling_eV_per_u½Å": 0.18, "coupling_taken_at": "F_C–O_i(0)", "Sommerfeld_factor_at_300_K": 9.5, "coefficient_at_300_K_cm³_per_s": 1.8e-05, "cross_section_cm²": {"150 K": 1.8e-12, "450 K": 6e-13}, "its_activation_energy_near_300_K_eV": -0.03}}, "hole_capture": {"reaction": "F_C–O_i(0) + h⁺ → F_C–O_i(+1)", "centre": "neutral", "energy_released_eV": {"HSE06": 2.88, "DD-r²SCAN": 3.02, "HISS": 3.32, "r²SCAN": 2.4}, "barrier_rests_on_an_extended_curve_in": "HSE06", "barrier_on_the_curves_eV": {"HSE06": "over 2.5", "DD-r²SCAN": "over 2.5", "HISS": "over 2.5"}, "emitted_light_eV": {"HSE06": 2.41, "DD-r²SCAN": 2.29, "HISS": 2.54, "r²SCAN": 1.92}, "its_width_at_0_K_eV": {"HSE06": 0.46, "DD-r²SCAN": 0.51, "HISS": 0.52, "r²SCAN": 0.47}, "absorbed_light_that_frees_the_carrier_eV": {"HSE06": 3.08, "DD-r²SCAN": 3.31, "HISS": 3.61}, "doubts_on_the_cross_section": "In HSE06 the capture releases over three times its relaxation energy, where one vibration gives far too little, and other routes usually take over.", "direct_multiphonon_cross_section_at_300_K_cm²": {"HSE06": "under 1e-24", "DD-r²SCAN": "under 1e-24", "HISS": "under 1e-24", "r²SCAN": "under 1e-24"}, "in_HSE06": {"coupling_eV_per_u½Å": 0.007, "coupling_taken_at": "F_C–O_i(+1)", "Sommerfeld_factor_at_300_K": 1.0}}, "agreement_between_methods": {"the_level_lies": {"in the gap's upper half": "HSE06, DD-r²SCAN, HISS and r²SCAN"}, "the_lower_barrier_on_the_curves_is": {"the electron's": "HSE06, DD-r²SCAN, HISS and r²SCAN"}, "the_electron's_capture_is": {"inverted": "HSE06, DD-r²SCAN and HISS", "not inverted": "r²SCAN"}, "the_hole's_capture_is": {"inverted": "HSE06, DD-r²SCAN, HISS and r²SCAN"}, "range_of_λ_among_the_hybrids_as_percent_of_its_mean": 43}, "atoms_in_HSE06": {"orbital_that_takes_the_carrier": "By Löwdin's projections at x = 0.5 and one k-point, which can make like atoms differ, it has 27% on Si3 (mostly p), and 19% on the half of the atoms that is furthest from the defect.", "bonds_and_near_distances_that_change_most_Å_from_+1_to_0": ["Si3–F1 1.742 → 1.966", "Si4–F1 1.757 → 1.670", "Si7–C4 1.856 → 1.880", "Si8–C5 1.864 → 1.888", "C2–Si6 1.887 → 1.865", "Si5–C1 1.887 → 1.865"], "columns": "atom | place at x = 0, in Å from the defect's middle | move to x = 1, in Å | moments at x = 0 and 1, in μB | Bader charges likewise", "nearest_atoms": ["O1 | -0.72 0.41 0.62 | -0.01 0.01 0.00 | 0.00 0.01 | -1.70 -1.70", "F1 | 0.72 -0.41 -0.62 | -0.03 0.01 -0.05 | 0.00 0.02 | -0.97 -0.96", "Si1 | -1.83 -0.78 0.84 | 0.01 0.00 0.00 | 0.00 0.01 | 2.98 2.98", "Si2 | -0.24 1.95 0.84 | 0.01 -0.01 0.00 | 0.00 0.01 | 2.98 2.98", "Si3 | 1.68 -0.97 0.72 | 0.13 -0.07 0.09 | 0.00 0.24 | 2.93 2.62", "Si4 | -0.03 0.01 -2.15 | 0.01 -0.01 0.03 | 0.00 0.02 | 2.94 2.96", "C1 | 3.06 0.06 0.09 | -0.01 0.03 -0.02 | 0.00 0.03 | -2.86 -2.91", "C2 | 1.47 -2.67 0.08 | -0.03 -0.01 -0.02 | 0.00 0.03 | -2.86 -2.92", "C3 | 1.41 -0.81 2.56 | 0.01 -0.01 0.06 | 0.00 0.02 | -2.83 -2.86", "Si5 | 2.96 1.83 0.73 | -0.01 0.00 -0.01 | 0.00 0.02 | 2.85 2.85", "Si6 | -0.12 -3.47 0.73 | 0.00 0.01 -0.01 | 0.00 0.02 | 2.85 2.85", "Si7 | 3.00 -3.53 0.73 | -0.01 0.04 0.00 | 0.00 0.06 | 2.87 2.85", "Si8 | 4.57 -0.84 0.73 | -0.04 -0.01 0.00 | 0.00 0.06 | 2.87 2.84", "C4 | 2.96 -5.27 0.09 | 0.00 0.01 0.00 | 0.00 0.01 | -2.88 -2.88", "C5 | 6.08 0.07 0.09 | -0.01 0.00 0.01 | 0.00 0.01 | -2.87 -2.87"]}, "curves_in_HSE06": {"columns": "x | Q in u½Å | the cell's energy in eV above its own minimum, of F_C–O_i(+1) | of F_C–O_i(0). Brackets mark a point that the curve leaves out, as one charge's electrons are changing their state there or before it, and a dash one that wasn't obtained.", "points": ["-1.69 | -1.89 | 2.672 | (2.901)", "-1.35 | -1.52 | 1.462 | (1.692)", "-0.98 | -1.10 | 0.659 | (0.884)", "-0.57 | -0.64 | 0.187 | (0.394)", "0.00 | 0.00 | 0.000 | 0.111", "0.25 | 0.28 | 0.028 | 0.059", "0.50 | 0.56 | 0.106 | 0.027", "0.75 | 0.84 | 0.226 | 0.007", "1.00 | 1.12 | 0.385 | 0.000", "2.12 | 2.38 | 1.554 | 0.267", "2.60 | 2.92 | 2.311 | 0.638", "3.21 | 3.60 | 3.540 | 1.433", "3.79 | 4.26 | (5.086) | 2.631"]}, "host_crystal": {"primitive_cell_Å": ["3.0779 0.0000 0.0000", "-1.5390 2.6655 0.0000", "0.0000 0.0000 10.0772"], "supercell_matrix": [[0, 4, 0], [2, -1, -1], [-5, -2, 0]], "nearest_image_Å": 12.3, "means_over_directions_in_r²SCAN": {"optical_permittivity": 6.64, "static_permittivity": 10.0, "mean_longitudinal_optical_phonon_meV": 121}, "masses_of_one_band_and_valley_in_HSE06": {"electron": {"density_of_states": 0.35, "harmonic_mean": 0.34}, "hole": {"density_of_states": 1.6, "harmonic_mean": 0.68}}}, "notes_on_the_results": {"notes_with_values_in_HSE06_unless_they_name_another_method": ["In F_C–O_i(+1), F has left its site.", "In F_C–O_i(0), F has left its site."]}, "run_times": ["HSE06 relaxation and search for lower electronic states in our DFT code, 3 runs (161 atoms): 24 to 44 s each on one H100.", "HSE06 in our DFT code: both charges' relaxations, the points of both curves, and the searches for lower electronic states (161 atoms): 240 s on one H100.", "HSE06 relaxation of the perfect supercell, and band edges in the primitive cell, in our DFT code (160 atoms): 17 s on one H200.", "HSE06 electron–phonon couplings with the band edges in our DFT code (161 atoms): 165 s on one H100.", "DD-r²SCAN in our DFT code: both charges' relaxations, the points of both curves, and the searches for lower electronic states (161 atoms): 301 s on one H100.", "DD-r²SCAN relaxation of the perfect supercell, and band edges in the primitive cell, in our DFT code (160 atoms): 17 s on one H200.", "HISS in our DFT code: both charges' relaxations, the points of both curves, and the searches for lower electronic states (161 atoms): 360 s on one H100.", "HISS relaxation of the perfect supercell, and band edges in the primitive cell, in our DFT code (160 atoms): 24 s on one H200.", "r²SCAN in our DFT code: both charges' relaxations, the points of both curves, and the searches for lower electronic states (161 atoms): 1,400 s on 32 vCPUs (AMD EPYC 9755).", "r²SCAN relaxation of the perfect supercell, and band edges in the primitive cell, in our DFT code (160 atoms): 28 s on 32 vCPUs (AMD EPYC)."]}